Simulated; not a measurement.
{"formula": "C36H42O2", "space_group": "P-1", "property": "spin–orbit splittings at the band edges", "method": {"name": "r²SCAN with spin–orbit coupling", "program": "dft", "known_error": "In our tests on 11 semiconductors with no atom heavier than tellurium, r²SCAN's split-off energies were typically 5% under the measured ones (in Carrier and Wei, arXiv:cond-mat/0403409), while its gaps are usually too narrow, and its spin splittings have had only one test against measurement (Sakano et al., arXiv:1205.3005)."}, "notes": ["The bands, and so the gap, were made self-consistent with spin–orbit coupling, with no atom moved.", "The crystal has an inversion, which with time reversal keeps every level twofold, so no band's spins are split.", "Coordinates of k are in the reciprocal axes of the conventional cell.", "The remaining notes are on the crystal's structure and ground state.", "In a crystal of molecules, the gap in r²SCAN+rVV10 was typically 35 to 45% narrower than by G₀W₀ in our tests."], "values": {"r²SCAN_gap_without_the_coupling_eV": 2.03, "r²SCAN_gap_with_the_coupling_eV": 2.03, "valence_top_at": "zone-boundary point k = (0.5, 0, 0)", "conduction_bottom_at": "zone-boundary point k = (0, 0.5, 0)", "valence_spin_splitting_meV": 0, "valence_spin_splitting_coefficient_α_eV_Å": 0, "conduction_spin_splitting_meV": 0, "conduction_spin_splitting_coefficient_α_eV_Å": 0}, "structure": {"cell": {"a": 7.365, "b": 9.152, "c": 9.672, "alpha": 87.66, "beta": 76.86, "gamma": 88.59}, "sites": [["C", "2i", 0.0029, 0.3371, 0.1195], ["C", "2i", 0.0321, 0.1038, 0.2404], ["C", "2i", 0.0334, 0.4264, 0.9945], ["C", "2i", 0.0577, 0.8353, 0.6342], ["C", "2i", 0.0662, 0.1893, 0.1129], ["C", "2i", 0.0901, 0.6042, 0.7501], ["C", "2i", 0.1208, 0.688, 0.6246], ["C", "2i", 0.1245, 0.3732, 0.8657], ["C", "2i", 0.1599, 0.1384, 0.9783], ["C", "2i", 0.1891, 0.2274, 0.8572], ["C", "2i", 0.2189, 0.6239, 0.4858], ["C", "2i", 0.2234, 0.7235, 0.355], ["C", "2i", 0.3252, 0.6553, 0.2174], ["C", "2i", 0.3437, 0.7601, 0.0887], ["C", "2i", 0.3931, 0.1808, 0.4454], ["C", "2i", 0.4223, 0.2787, 0.3119], ["C", "2i", 0.4471, 0.6923, 0.9516], ["C", "2i", 0.4737, 0.7956, 0.8216], ["H", "2i", 0.0781, -0.0097, 0.2387], ["H", "2i", 0.0811, 0.9029, 0.5375], ["H", "2i", 0.0801, 0.7529, 0.3482], ["H", "2i", 0.1541, 0.52, 0.4734], ["H", "2i", 0.2099, 0.0261, 0.9711], ["H", "2i", 0.2045, 0.7968, 0.0781], ["H", "2i", 0.2618, 0.1859, 0.7559], ["H", "2i", 0.2532, 0.5566, 0.1999], ["H", "2i", 0.2921, 0.8261, 0.3655], ["H", "2i", 0.2868, 0.3187, 0.2961], ["H", "2i", 0.3167, 0.2395, 0.5374], ["H", "2i", 0.3125, 0.0847, 0.435], ["H", "2i", 0.3625, 0.5934, 0.4912], ["H", "2i", 0.3378, 0.8365, 0.8066], ["H", "2i", 0.3724, 0.5954, 0.9329], ["H", "2i", 0.4172, 0.8582, 0.1065], ["H", "2i", 0.416, 0.3481, 0.0358], ["H", "2i", 0.4647, 0.6183, 0.2274], ["H", "2i", 0.4485, 0.1083, 0.1614], ["H", "2i", 0.474, 0.858, 0.5335], ["H", "2i", 0.4991, 0.376, 0.326], ["O", "2i", 0.1542, 0.4605, 0.7433]], "relaxed_in": "r²SCAN+rVV10", "starting_structure": "a measured one from the Crystallography Open Database"}, "ground_state": {"method": "r²SCAN+rVV10", "program": "dft", "energy_above_hull_meV_per_atom": 99, "magnetic_order": "none"}, "notes_on_the_results": {"notes": ["Without the coupling, neither edge is a threefold level that lies clear of the other bands, so no split-off energy is given.", "The remaining notes are on the crystal's structure and ground state.", "Its volume ends 5% smaller than in the measured structure from which it began. The calculation leaves out thermal and zero-point expansion."]}, "run_times": {"this_property": ["r²SCAN single point, 2 runs (80 atoms): 15 s (20 k-points) and 33 s (60 k-points) on 16 vCPUs (Intel Xeon).", "r²SCAN single point with band energies, 2 runs (80 atoms, 20 k-points): 23 s (bands at 81 k-points) and 28 s (bands at 37 k-points) on 16 vCPUs.", "r²SCAN+SOC single point with band energies (80 atoms, 20 k-points, with a search for the band edges over many further k-points): 31 s on 16 vCPUs (AMD EPYC).", "Together these used 35 vCPU-minutes."]}}